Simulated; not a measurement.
{"formula": "Ca2Al3Si4", "space_group": "Cmc2_1", "property": "electron–phonon coupling and superconductivity", "method": {"name": "An attempt at harmonic phonons and their coupling to the electrons by linear response in r²SCAN, without spin–orbit coupling, and then at the isotropic Eliashberg equations, with an assumed μ* of 0.13, the conventional value (arXiv:cond-mat/9604124), which we take at the phonons' root mean square energy", "program": "dft", "known_error": "In our tests, several metals that have been made had an imaginary phonon in PBEsol, and of the 48 that didn't, three had one in r²SCAN."}, "notes": ["The DFT code relaxed the crystal again in r²SCAN, where its volume is the same. Linear response gave its harmonic phonons and their coupling to the electrons, on a mesh that stands for a supercell 14 Å wide. The electrons' smearing of 0.4 eV, with which the phonons were calculated, can hide a weak charge-density wave. For the sums over the Fermi surface, the phonons and their coupling were interpolated onto a much denser mesh."], "caution": "Some of these results are doubtful; see the notes after them.", "structure": {"cell": {"a": 5.743, "b": 14.795, "c": 7.904}, "sites": [["Ca", "4a", 0, 0.1386, 0], ["Ca", "4a", 0, 0.352, 0.1853], ["Al", "4a", 0, 0.0701, 0.592], ["Al", "4a", 0, 0.2556, 0.5592], ["Al", "4a", 0, 0.4462, 0.5367], ["Si", "8b", 0.2155, 0.3119, 0.8295], ["Si", "8b", 0.2327, 0.0244, 0.3105]], "relaxed_in": "r²SCAN", "starting_structure": "a measured one from the Crystallography Open Database"}, "values": {"electron_phonon_coupling_lambda": null, "superconducting_temperature_K": null}, "ground_state": {"method": "r²SCAN", "program": "dft", "energy_above_hull_meV_per_atom": 194, "magnetic_order": "none"}, "notes_on_the_results": {"notes": ["No value is given. Its phonons are real at the calculated wavevectors but come out imaginary between them, as they do in a crystal that is nearly unstable, or on a mesh that is too coarse. One such is 1.3i meV, which may be a real instability or the interpolation's fault. There were 3 runs, in which the phonons' mesh, the k-points and the Fermi surface's mesh stood for supercells of the following widths. At 11, 34 and 91 Å, some phonons came out imaginary between the calculated wavevectors. At 14, 28 and 111 Å, some phonons came out imaginary between the calculated wavevectors, and λ was 0.57. At 16, 32 and 95 Å, some phonons came out imaginary between the calculated wavevectors. No larger mesh was tried, by our limits on a calculation's memory and time. The last run that gave numbers is the one at 14, 28 and 111 Å.", "The run's numbers follow all the same. They may be far off.", "Coupling: λ = 0.57, with 0.28 states per eV per atom at r²SCAN's Fermi level. The density of states is averaged over much less than 0.1 eV, and a mean over that range differs from it. The phonons that couple have a logarithmic mean of 17.3 meV and a root mean square of 23.3 meV, so λ⟨ω²⟩ = 306 meV². That product goes inversely as the mass of the atoms that move, so it weighs light atoms most, and compares the strength of scattering only between crystals of like masses. The highest phonon is 46.0 meV.", "Phonons under 18.9 meV give half of λ. By wavevector, the 43% of the zone that couples most strongly gives half. The three lowest of the 54 branches give 22%. By the atoms that move, Ca gives 0.14, Al gives 0.19 and Si gives 0.23.", "Transition: the isotropic Eliashberg equations give 2.2 K with an assumed repulsion of μ* = 0.13 at the phonons' root mean square energy, 3.4 K with 0.10 and 1.3 K with 0.16. McMillan's formula gives 2.6 K, and Allen and Dynes's 2.7 K.", "The anisotropic equations, which let the gap vary over the Fermi surface as it can in a clean crystal, and follow the density of states away from the Fermi level, give 2.2 K. At a quarter of that temperature, the middle 90% of the states at the Fermi level have gaps of 0.24 to 0.41 meV, a spread of 53% of their mean.", "The coupling makes the electrons 1 + λ = 1.57 times as heavy, and with that their heat capacity over the temperature is γ = 9.23 mJ/(mol K²) per formula unit. The bands alone give a plasma energy of E = 3.8 eV and a Fermi speed of v = 0.61 × 10⁶ m/s, in the mean over directions. Without defects, the London penetration depth is then ħc√(1 + λ)/E = 65 nm. Mitrović's fit gives a superconducting gap of Δ = 0.334 meV for the isotropic transition, and so a coherence length of ħv/(πΔ(1 + λ)) = 243 nm.", "With an eighth of the points on the mesh for the Fermi surface, λ comes out within 1%, and the transition 0.1 K higher. The full mesh's density of states is within 3% of the converged one. These numbers are from the run at 14, 28 and 111 Å. At q = (0.5, 0.5, 0) in the reciprocal axes of the cell that is given, where a distortion would double the primitive cell, the phonons are merely interpolated, so an instability there could be missed. The usual correction of the interpolated phonons, from a finer mesh of k-points, couldn't be had, so they are interpolated plainly, which can put λ a fifth or more off."]}, "run_times": {"this_property": ["r²SCAN single point (18 atoms, 36 k-points): 21 s on 4 vCPUs (Intel Xeon).", "r²SCAN single point (18 atoms, 300 k-points): 16 s on 16 vCPUs (Intel Xeon).", "r²SCAN relaxation (18 atoms, 120 k-points, 5 steps): 19 s on 16 vCPUs (Intel Xeon).", "r²SCAN DFPT electron–phonon coupling with its ground state, Boltzmann resistivity and Eliashberg equations, completed despite an imaginary phonon, 2 runs (18 atoms): 90 min (162 k-points, 6-point q-mesh, 3,072-point fine k- and q-mesh) and 6.8 h (96 k-points, 12-point q-mesh, 2,592-point fine k- and q-mesh) on 60 vCPUs (Intel Xeon).", "r²SCAN DFPT electron–phonon coupling with its ground state, Boltzmann resistivity and Eliashberg equations (18 atoms, 48 k-points, 6-point q-mesh, 3,072-point fine k- and q-mesh): 2.1 h on 60 vCPUs (Intel Xeon).", "Together these used 621 vCPU-hours."]}}